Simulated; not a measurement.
{"formula": "CsRb2LaBr6", "space_group": "P2_1/c", "property": "relaxed structure and formation energy", "method": {"name": "r²SCAN+rVV10", "program": "dft"}, "notes": ["The hull is built from a list of measured and predicted phases of these elements, in the same method. Most of those were relaxed by a learned potential and then loosely by DFT, which in a few left the potential's cell as it was.", "A label such as Br1 counts that element's sites, in the structure's order.", "The formation energy is relative to bcc Cs, bcc Rb, double hcp La and solid Br₂.", "Our list of phases has no other structure of this formula, so none was compared.", "The gap of a halide in r²SCAN+rVV10 is typically 25 to 35% too narrow, by our tests."], "values": {"formation_energy_eV_per_atom": -2.109, "energy_above_hull_meV_per_atom": 59, "cohesive_energy_eV_per_atom": 3.66, "band_gap_eV": 4.57, "gap_is_direct": true, "least_direct_gap_eV": 4.57, "density_g_per_cm3": 3.73, "volume_Å3_per_atom": 41.07, "magnetic_order": "none", "dimensions_of_bonding": 3, "is_polar": false, "nearest_neighbours_Å": {"La–Br": 2.93, "Rb–Br": 3.39, "Cs–Br": 3.46}, "neighbours": {"Cs": "6 Br (2 at 3.46, 2 at 3.53 and 2 at 3.61 Å) [CsBr₆ octahedron, angles 75 to 105°]", "Rb": "7 Br at 3.39 to 3.77 Å", "La": "6 Br (4 at 2.93 and 2 at 2.96 Å) [LaBr₆ octahedron]", "Br1": "1 La at 2.93 Å, 3 Rb (1 at 3.43, 1 at 3.72 and 1 at 3.77 Å) and 1 Cs at 3.46 Å", "Br2": "1 La at 2.96 Å, 2 Rb at 3.48 and 3.55 Å and 1 Cs at 3.61 Å", "Br3": "1 La at 2.93 Å, 2 Rb at 3.39 and 3.40 Å and 1 Cs at 3.53 Å"}, "lowest_mixture_of_other_formulas": [{"formula": "Rb2LaBr5", "space_group": "Pnma", "share_of_atoms": 0.8, "formation_energy_eV_per_atom": -2.195, "structure_is_from": "the Materials Project"}, {"formula": "CsBr", "space_group": "Pm-3m", "share_of_atoms": 0.2, "formation_energy_eV_per_atom": -2.06, "structure_is_from": "the Materials Project"}], "energy_above_that_mixture_meV_per_atom": 59}, "structure": {"cell": {"a": 8.086, "b": 8.982, "c": 13.276, "beta": 121.57}, "sites": [["Cs", "2a", 0, 0, 0], ["Rb", "4e", 0.1995, 0.086, 0.7369], ["La", "2d", 0.5, 0, 0.5], ["Br", "4e", 0.1497, 0.1634, 0.447], ["Br", "4e", 0.2565, 0.7301, 0.4034], ["Br", "4e", 0.4326, 0.0862, 0.2682]], "relaxed_in": "r²SCAN+rVV10", "before_relaxation": {"source": "a calculated one from the Alexandria database", "space_group": "P2_1/c", "cell": {"a": 8.376, "b": 8.98, "c": 14.363, "beta": 123.79}, "sites": [["Cs", "2a", 0, 0, 0], ["Rb", "4e", 0.208, 0.0759, 0.7391], ["La", "2d", 0.5, 0, 0.5], ["Br", "4e", 0.1569, 0.1731, 0.4392], ["Br", "4e", 0.2533, 0.7301, 0.4107], ["Br", "4e", 0.4239, 0.0734, 0.2777]]}}, "notes_on_the_results": {"notes": ["DFT reaches this structure both by itself and after a learned potential has taken the relaxation's first steps. No distortion of lower symmetry was looked for, except any that an order of spins or orbitals brings, so the crystal may be unstable against one.", "No moments survive from a start with parallel spins.", "The band gap is direct, at the zone-boundary point k = (0, 0.5, 0.5). The conduction bands are as low at the zone-boundary point k = (0.5, 0.5, 0), to within 0.01 eV. Here k is in the reciprocal axes of the conventional cell."], "on_the_method": {"known_error": "On compounds with a large volume per atom in our tests, it missed measured formation enthalpies by 0.06 eV per atom and volumes by 1.7% on average. Its competing phases and elements may have used any of our builds. Put on one zero, their energies agreed within 0.13 meV per atom in nine of ten, but about one magnetic run in fifty ended in another state."}}, "run_times": {"relaxation_and_ground_state": ["The learned potential PET-MAD, first guess at the structure, which DFT may not use (20 atoms): 12 s on 4 vCPUs (AMD EPYC).", "r²SCAN+rVV10 single point, 2 runs (20 atoms, 12 k-points, spin-polarised): 16 to 21 s each on 16 vCPUs (Intel Xeon).", "r²SCAN+rVV10 relaxation, 4 runs (20 atoms): from 4 s (12 k-points, 2 steps) to 35 s (8 k-points, 5 steps) on 16 vCPUs, summing to 82 s.", "r²SCAN+rVV10 single point with band energies, 3 runs (20 atoms, 12 k-points): from 5 s (bands at 10 k-points) to 29 s (bands at 60 k-points) on 16 vCPUs, summing to 47 s.", "Together these used 45 vCPU-minutes."]}}